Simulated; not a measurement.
{"formula": "K2FeCl5·H2O", "space_group": "Pnma", "property": "dielectric response", "method": {"name": "r²SCAN+U (U = 2.5 eV on Fe) finite displacements for the vibrations and the Born charges, by forces and Berry phases, and HSE06 perturbation theory for the electronic permittivity, at 0 K, in its magnetic order", "program": "dft", "known_error": "In our tests of this method on magnetic insulators in which HSE06 gave a value, most of them with a U, the electronic permittivity was typically 5% from the measured one (12 crystals, whose mean errors reached 10%), and the static one typically 7% (15, many measured at room temperature, whose mean errors reached 21%), but no tested crystal was molecular or hydrogen-bonded."}, "notes": ["Perturbation theory here doesn't take r²SCAN with spin, so the electronic permittivity is HSE06's, on the same structure.", "Harmonic stretches of bonds to H lie several per cent above the real ones.", "Any group that turns in the real crystal, and would add to the static permittivity, is held here in one orientation.", "The indices and the reflectance, at normal incidence, hold well below the gap and above the vibrations, and the polarisability is by Clausius and Mossotti's relation. A single permittivity is a mean over directions, and the single index and the reflectance follow from the mean electronic permittivity. The principal indices are listed lowest first, and the birefringence is their spread.", "Tensors have x along a and y in the plane of a and b, and a Born tensor is that of the atom at its site's listed position, with a row for each direction of the field. An element's sites are numbered in the structure's order.", "The listed frequencies are harmonic, at Γ and transverse, with each degenerate set given once. Stability away from Γ wasn't calculated.", "The remaining notes are on the crystal's structure and ground state.", "In our tests on five chlorides and bromides, the gap in r²SCAN with a U was up to 1.5 eV too narrow.", "r²SCAN+U can choose the wrong magnetic order, or give one to a crystal that really has none."], "structure": {"cell": {"a": 13.613, "b": 9.428, "c": 7.325}, "sites": [["K", "8d", 0.1497, 0.0022, 0.1304], ["Fe", "4c", 0.3906, 0.25, 0.1947], ["O", "4c", 0.0167, 0.25, 0.4608], ["H", "8d", 0.0371, 0.1664, 0.5301], ["Cl", "4c", 0.2495, 0.25, 0.3797], ["Cl", "4c", 0.2923, 0.25, 0.9232], ["Cl", "4c", 0.4924, 0.25, 0.4654], ["Cl", "8d", 0.1008, 0.4973, 0.6912]], "relaxed_in": "r²SCAN+U (U = 2.5 eV on Fe)", "starting_structure": "a measured one from the Crystallography Open Database"}, "values": {"static_permittivity": 7.09, "electronic_permittivity": 2.82, "ionic_permittivity": 4.27, "refractive_index": 1.68, "principal_refractive_indices": [1.647, 1.675, 1.717], "birefringence": 0.07, "reflectance_below_the_gap": 0.064, "electronic_polarisability_Å3_per_formula_unit": 21.2, "static_permittivity_tensor": [[8.31, 0, 0], [0, 6.51, 0], [0, 0, 6.44]], "electronic_permittivity_tensor": [[2.71, 0, 0], [0, 2.95, 0], [0, 0, 2.8]], "born_charges_e": [{"site": "K", "mean": 1.2, "tensor": [[1.21, 0.1, 0.06], [0.04, 1.2, 0.09], [0.07, 0.11, 1.19]]}, {"site": "Fe", "mean": 3.03, "tensor": [[2.9, 0, 0.11], [0, 3.2, 0], [0, 0, 2.98]]}, {"site": "O", "mean": -1.38, "tensor": [[-1.45, 0, -0.53], [0, -1.52, 0], [-0.49, 0, -1.15]]}, {"site": "H", "mean": 0.71, "tensor": [[0.51, -0.37, 0.17], [-0.36, 1.06, -0.53], [0.15, -0.48, 0.57]]}, {"site": "Cl1", "mean": -1.03, "tensor": [[-1.27, 0, 0.36], [0, -0.81, 0], [0.41, 0, -1.01]]}, {"site": "Cl2", "mean": -1.08, "tensor": [[-0.94, 0, -0.41], [0, -0.81, 0], [-0.35, 0, -1.5]]}, {"site": "Cl3", "mean": -1.07, "tensor": [[-1.12, 0, -0.42], [0, -0.84, 0], [-0.38, 0, -1.25]]}, {"site": "Cl4", "mean": -1.15, "tensor": [[-0.78, -0.2, -0.08], [-0.25, -1.87, -0.24], [-0.11, -0.19, -0.8]]}], "infrared_active_frequencies_cm-1": [45, 59, 64, 64, 65, 65, 80, 82, 83, 86, 90, 95, 102, 104, 112, 117, 120, 131, 135, 140, 156, 167, 170, 171, 177, 183, 194, 196, 198, 207, 221, 243, 254, 258, 270, 272, 290, 293, 410, 424, 477, 540, 550, 676, 1607, 1607, 3463, 3466, 3492], "permittivity_that_each_adds": [0.01, 0.08, 1.01, 0.0, 0.02, 0.01, 0.03, 0.2, 0.12, 0.0, 0.12, 0.01, 0.44, 0.42, 0.05, 0.02, 0.12, 0.0, 0.0, 0.17, 0.08, 0.09, 0.13, 0.02, 0.0, 0.09, 0.04, 0.04, 0.0, 0.01, 0.02, 0.1, 0.1, 0.07, 0.14, 0.34, 0.04, 0.0, 0.03, 0.01, 0.01, 0.06, 0.01, 0.0, 0.0, 0.0, 0.0, 0.01, 0.02], "other_optical_frequencies_cm-1": [33, 33, 43, 48, 54, 55, 55, 60, 62, 62, 65, 71, 76, 79, 79, 80, 80, 82, 86, 86, 89, 93, 94, 96, 96, 100, 102, 104, 107, 117, 117, 121, 126, 127, 133, 135, 136, 161, 165, 166, 167, 167, 172, 174, 179, 179, 182, 186, 187, 201, 202, 222, 224, 224, 225, 228, 258, 271, 271, 277, 277, 292, 299, 417, 430, 470, 470, 477, 531, 532, 676, 677, 677, 1612, 1613, 3443, 3444, 3492, 3495, 3496], "highest_polar_longitudinal_frequency_cm-1": 3524}, "measured": ["Measured: refractive index 1.75 (erythrosiderite, at 589 nm, single tabulated value).", "Measured: refractive index 1.75 (erythrosiderite, at 589 nm)."], "ground_state": {"method": "r²SCAN+U", "program": "dft", "energy_above_hull_meV_per_atom": 0, "magnetic_order": "antiferromagnetic"}, "notes_on_the_results": {"notes": ["Of the 4.27 that the ions add to the mean permittivity, 1.01 comes from the vibration at 64 cm⁻¹ (kinetic energy 49% Cl and 44% K), 0.44 from that at 102 cm⁻¹ (62% K and 35% Cl) and 0.42 from that at 104 cm⁻¹ (60% K and 35% Cl). The polar vibrations' mean frequency, weighted by what each adds and taken over inverse squares, is 96 cm⁻¹.", "The lowest optical vibration's kinetic energy is 78% Cl and 21% K, and the highest one's 92% H.", "The structure's symmetry forbids piezoelectricity.", "For comparison, the crystal was relaxed again and calculated wholly in PBEsol, with a U of 3.5 eV on Fe. Its volume there is 1.9% smaller. Its gap on the k-mesh is then 1.89 eV. That gives a mean electronic permittivity of 3.21 and a static one of 8.12, with the lowest vibration at 28 cm⁻¹. That relaxation, and any run in PBEsol with phonons or Berry phases, count in this record's times, but not in its values."]}, "run_times": {"this_property": ["r²SCAN+U finite-difference Γ-point phonons with their ground state (44 atoms, 16 k-points, spin-polarised): 18 min on 16 vCPUs (AMD EPYC).", "r²SCAN+U single point with Berry-phase polarisation, 39 runs (44 atoms, 36 k-points, spin-polarised): 30 s to 6.7 min each on 16 vCPUs, summing to 69 min.", "HSE06 single point (44 atoms, 8 k-points, spin-polarised): 2.4 min on 16 vCPUs (Intel Xeon).", "HSE06 DFPT permittivity and Born charges with their ground state (44 atoms, 8 k-points, further k-points of its own for the field's response, spin-polarised): 50 min on 32 vCPUs (Intel Xeon).", "PBEsol+U single point (44 atoms, 12 k-points, spin-polarised): 73 s on 4 vCPUs (Intel Xeon).", "PBEsol+U single point (44 atoms, 48 k-points, spin-polarised): 49 s on 16 vCPUs (Intel Xeon).", "PBEsol+U relaxation (44 atoms, 12 k-points, spin-polarised, 7 steps): 56 s on 16 vCPUs (Intel Xeon).", "PBEsol+U single point with band energies, 3 runs (44 atoms, 48 k-points, spin-polarised): from 1.7 min (bands at 17 k-points) to 3.5 min (bands at 19 k-points) on 16 vCPUs (Intel Xeon), summing to 8.5 min.", "PBEsol+U DFPT Γ-point phonons, permittivity and Born charges with their ground state (44 atoms, 16 k-points, 16-point k-mesh for the field's response in a reduced basis, spin-polarised): 87 min on 16 vCPUs (AMD EPYC).", "Together these used 77 vCPU-hours."]}}